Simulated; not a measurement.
{"formula": "ScMgPdAu", "space_group": "F-43m", "property": "Bader charges", "method": {"name": "r²SCAN, with Bader's analysis of the density", "program": "our DFT code", "known_error": "In our tests on over 100 crystals, our DFT code's and VASP's mean charges of an element differed by 0.01 e in the median, and by about 0.3 e at most, in perchlorates, where our DFT code's match a calculation with all the electrons."}, "notes": ["A Bader charge is not an oxidation state: in a salt it's usually smaller, and in an alloy it also counts how the atoms share the space.", "Our own script averages the atoms' charges, and gives any maximum of the density on a bond between two like atoms of a non-metal or metalloid to those atoms.", "Electrons between the atoms, as in an electride, count as an atom's unless the density has a maximum there.", "The values leave out spin–orbit coupling."], "values": {"mean_charges_e": {"Sc": 1.65, "Mg": 1.58, "Pd": -1.42, "Au": -1.82}, "mean_basin_volumes_Å3": {"Sc": 10.6, "Mg": 5.8, "Pd": 25.2, "Au": 28.8}}, "structure": {"cell": {"a": 6.553}, "sites": [["Sc", "4a", 0, 0, 0], ["Mg", "4b", 0.5, 0.5, 0.5], ["Pd", "4c", 0.25, 0.25, 0.25], ["Au", "4d", 0.75, 0.75, 0.75]], "relaxed_in": "r²SCAN", "starting_structure": "a calculated one from the Open Quantum Materials Database"}, "ground_state": {"method": "r²SCAN", "program": "our DFT code", "energy_above_hull_meV_per_atom": 5, "magnetic_order": "none"}, "run_times": {"this_property": ["Our DFT code, r²SCAN single point with Bader charges (4 atoms, 14×14×14 k-mesh): 12 s on 4 vCPUs (AMD EPYC)."]}}